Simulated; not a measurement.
{"formula": "Sr4Au2O", "space_group": "I4/mmm", "property": "band gap", "method": {"name": "HSE06, without phonons or spin–orbit coupling, but for the values that name the coupling", "program": "dft", "known_error": "In our tests HSE06 closed several narrow gaps, of up to 0.3 eV, and an optical one of 0.75 eV. A zero can also be false where the real crystal has a lower symmetry."}, "notes": ["The calculation keeps the crystal's symmetry, so it could miss a gap that needs orbitals or charges to order, or atoms to pair."], "values": {"band_gap_eV": 0.0, "band_gap_with_spin_orbit_eV": 0.0}, "structure": {"cell": {"a": 4.948, "c": 16.33}, "sites": [["Sr", "4c", 0, 0.5, 0], ["Sr", "4e", 0, 0, 0.1748], ["Au", "4e", 0, 0, 0.3675], ["O", "2a", 0, 0, 0]], "relaxed_in": "r²SCAN", "starting_structure": "a calculated one from the Alexandria database"}, "ground_state": {"method": "r²SCAN", "program": "dft", "energy_above_hull_meV_per_atom": 72, "band_gap_eV": 0.0, "band_gap_with_spin_orbit_eV": 0.0, "magnetic_order": "none"}, "notes_on_the_results": {"notes": ["When HSE06 is made self-consistent with spin–orbit coupling, there is still no gap."]}, "run_times": {"this_property": ["HSE06 single point with band energies (7 atoms, 72 k-points, bands at 5 k-points): 16 s on 16 vCPUs (AMD EPYC).", "r²SCAN+SOC single point with band energies (7 atoms, 147 k-points, with a search for the band edges over many further k-points): 15 s on 16 vCPUs (AMD EPYC).", "HSE06+SOC single point with band energies (7 atoms, 72 k-points, bands at 1 k-point): 1.7 min on 16 vCPUs (AMD EPYC).", "Together these used 36 vCPU-minutes."]}}